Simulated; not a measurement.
{"formula": "ThSiH", "space_group": "Cmcm", "property": "Bader charges", "method": {"name": "r²SCAN, with Bader's analysis of the density", "program": "our DFT code", "known_error": "In our tests on over 100 crystals, our DFT code's and VASP's mean charges of an element differed by 0.01 e in the median, and by about 0.3 e at most, in perchlorates, where our DFT code's match a calculation with all the electrons."}, "notes": ["A Bader charge is not an oxidation state: in a salt it's usually smaller, and in an alloy it also counts how the atoms share the space.", "Our own script averages the atoms' charges, and gives any maximum of the density on a bond between two like atoms of a non-metal or metalloid to those atoms.", "Electrons between the atoms, as in an electride, count as an atom's unless the density has a maximum there.", "The values leave out spin–orbit coupling."], "structure": {"cell": {"a": 4.145, "b": 11.806, "c": 4.101}, "sites": [["Th", "4c", 0, 0.1412, 0.25], ["Si", "4c", 0, 0.4445, 0.25], ["H", "4c", 0, 0.75, 0.25]], "relaxed_in": "r²SCAN", "starting_structure": "a calculated one from the Alexandria database"}, "values": {"mean_charges_e": {"Th": 1.76, "Si": -1.09, "H": -0.68}, "mean_basin_volumes_Å3": {"Th": 21.8, "Si": 21.3, "H": 7.1}}, "ground_state": {"method": "r²SCAN", "program": "our DFT code", "energy_above_hull_meV_per_atom": 0, "magnetic_order": "none"}, "run_times": {"this_property": ["Our DFT code, r²SCAN single point with Bader charges (6 atoms, 864 k-points): 17 s on 4 vCPUs (Intel Xeon)."]}}